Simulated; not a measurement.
{"formula": "ZnTiO3", "space_group": "R3c", "property": "vacancy", "of": {"defect": "Zn vacancy", "charge": 0}, "method": {"name": "r²SCAN supercell, relaxed in a fixed cell", "program": "dft", "known_error": "In 25 pure metals the vacancy's energy was 0.3 eV from the measured one on average and up to 1.1 eV off, and five vacancies other than O's in compounds with a gap were 0.2 to 1.1 eV too low; no alloy or metallic compound was checked, and of magnetic compounds only two oxides, whose O vacancies were 0.3 and 0.9 eV too high."}, "notes": ["It is in a supercell of 80 atoms that repeats every 10.2 Å.", "In the compound the chemical potential of Zn is at most its element's, and wherever it is lower, the vacancy costs less by as much.", "Only the neutral defect was calculated, though in a crystal with a gap a charged one may cost less.", "The remaining notes are on the crystal's structure and ground state.", "A real form can lie above another if it is made at high pressure or temperature. DFT can also misrank two forms, as r²SCAN puts rutile above anatase, and hcp Co above bcc.", "In a wide-gap oxide of Ti, V, Nb, Ta, Mo or W, the gap in r²SCAN is typically 0 to 15% below the measured edge of absorption, by our tests."], "caution": "Some of these results are doubtful; see the notes after them.", "structure": {"cell": {"a": 5.083, "c": 13.752}, "sites": [["Zn", "6a", 0, 0, 0], ["Ti", "6a", 0, 0, 0.2204], ["O", "18b", 0.0429, 0.3434, 0.2829]], "relaxed_in": "r²SCAN", "starting_structure": "a calculated one from the Materials Project"}, "values": {"formation_energy_with_its_atom_put_in_its_element_eV": 5.88, "the_same_with_no_atom_moved_eV": 6.97, "element_as": "hcp Zn (space group P6_3/mmc)", "change_of_net_moment_muB": null}, "ground_state": {"method": "r²SCAN", "program": "dft", "energy_above_hull_meV_per_atom": 35, "magnetic_order": "none"}, "notes_on_the_results": {"notes": ["Relaxing moves the nearest atoms: 6 O by 0.11 Å outwards.", "It has a moment of 1.36 μB. This cell's electrons don't divide between the spins in whole numbers, as a lone defect's would, so its moment is unsure. The crystal's gap in r²SCAN is 3.28 eV, and the vacancy leaves 2.0 holes in the valence band or near it. Electrons or holes crowd the band of so small a cell, and an estimate of that, 0.14 eV, has been taken off the energy. Even so, the vacancy's energy can lie 0.5 eV from a lone one's.", "Many real oxides, nitrides and halides trap a hole on one or two anions beside a cation's vacancy, and a functional without exact exchange tends to spread it. So such a vacancy's empty levels may lie much deeper in the gap, and nothing here shows that it is a shallow acceptor.", "A learned potential (PET-OMat) gave DFT its first guess, and found no other low minimum by pushing the atoms around this vacancy. Four further starting structures for DFT had a new bond between two of the vacancy's anions. Those gave no clearly lower form. Also relaxed: the same site from a starting structure with bonded anions, 0.17 eV higher (its largest move is O's 0.86 Å and its shortest new contact is O–O at 1.47 Å); the same site from a starting structure with bonded anions, 0.63 eV higher (its largest move is O's 0.76 Å and its shortest new contact is O–O at 1.47 Å); the same site from a starting structure with bonded anions, 0.97 eV higher (its largest move is O's 1.46 Å, its shortest new contact is O–O at 1.44 Å and its highest filled level lies about 0.5 eV above the valence band); the same site from a starting structure with bonded anions, 1.20 eV higher.", "The remaining notes are on the crystal's structure and ground state.", "Another structure of this formula, one from the Materials Project in space group R-3, lies 26 meV per atom below the crystal."]}, "run_times": {"this_property": ["The learned potential PET-OMat, relaxations of a supercell with a vacancy (79 atoms, 1 defect position): 54 s on 16 vCPUs (Intel Xeon).", "r²SCAN relaxation in a fixed cell, 7 runs (2×2×2 k-mesh): from 18 s (80 atoms, 5 steps) to 54 s (79 atoms, 10 steps) on 16 vCPUs (AMD EPYC), summing to 4.8 min.", "r²SCAN single point, 13 runs (79 atoms): from 26 s (2×2×2 k-mesh, spin-polarised) to 50 s (25 k-points) on 16 vCPUs (AMD EPYC), summing to 8.5 min.", "r²SCAN single point, 2 runs (10 atoms): 6 s (4×4×4 k-mesh) and 9 s (200 k-points) on 4 vCPUs (AMD EPYC).", "Together these used 3.8 vCPU-hours.", "Its runs, timed or not, include those on the perfect crystal, but not any shared ones behind its element's energy."]}}